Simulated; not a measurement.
{"formula": "SrAgF5", "space_group": "C2/c", "property": "a calculation that gave no result", "of": {"calculation": "a fit to the energies of spin orders", "settings": {"transition": "Néel"}}, "method": {"name": "a fit to the energies of spin orders, for the crystal as relaxed in r²SCAN", "program": "The DFT code for the ground state"}, "notes": ["The remaining notes are on the crystal's structure and ground state.", "r²SCAN can choose the wrong magnetic order, or give one to a crystal that really has none."], "caution": "The crystal's structure or ground state is in some doubt; see the notes after the results.", "structure": {"cell": {"a": 9.648, "b": 6.857, "c": 8.151, "beta": 115.01}, "sites": [["Ag", "4a", 0, 0, 0], ["Sr", "4e", 0, 0.4555, 0.25], ["F", "4e", 0, 0.0664, 0.25], ["F", "8f", 0.0107, 0.3012, 0.9775], ["F", "8f", 0.2305, 0.0226, 0.6176]], "relaxed_in": "r²SCAN", "starting_structure": "a calculated one from the Alexandria database"}, "ground_state": {"method": "r²SCAN", "program": "dft", "energy_above_hull_meV_per_atom": 72, "magnetic_order": "antiferromagnetic"}, "notes_on_the_results": {"notes": ["The calculation in r²SCAN gave no ordering temperature. The couplings were to be fitted to the energies of collinear orders. 16 runs were made, in cells of up to 28 atoms, of which 7 are left out, for moments that changed their sizes or directions. The k-meshes have 36 to 75 points. That leaves too few to fix the couplings, so there are no values. Spins that turn over or change size with their order don't follow a Heisenberg model.", "The remaining notes are on the crystal's structure and ground state.", "Against the structure on which the magnetic orders were first compared, the lowest one's relaxation strains the crystal by up to 1.3% and shifts atoms by up to 0.04 Å.", "Without a U, the gap in r²SCAN of a compound with moments on an open d shell can be several times too narrow."]}, "run_times": {"this_calculation": ["r²SCAN single point, 22 runs (spin-polarised): from 9 s (14 atoms, 75 k-points) to 32 s (28 atoms, 45 k-points) on 16 vCPUs (AMD EPYC), summing to 6.3 min.", "r²SCAN single point, 2 runs (14 atoms, 75 k-points, spin-polarised): 17 to 22 s each on 4 vCPUs (AMD EPYC).", "Together these used 1.7 vCPU-hours."]}}